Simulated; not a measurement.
{"formula": "La2MgPtO6", "space_group": "P2_1/c", "property": "point defect", "of": {"defect": "Mg vacancy"}, "method": {"name": "DD-RSH-CAM supercell at one k-point, with the atoms held where r²SCAN left them after a search in PBEsol, and corrected for its size", "program": "VASP 6.6.1, with our DFT code for the band gap and the permittivities, and pydefect 0.10.1 for the correction", "known_error": "This sort of defect wasn't checked systematically, but donors' levels deeper than 0.1 eV were 0.4 eV from measured ones on average, and anion vacancies' 0.2 eV."}, "notes": ["Charges from +2 to −2 were calculated, in a supercell of 80 atoms whose images lie 11.2 Å apart. There, at one mean-value k-point, away from Γ, VASP relaxed 30 defect structures with PBEsol, and then, with r²SCAN, the best at each charge that the defect held. A relaxation stops, often at its first step in the second functional, once it is predicted to gain under 4 meV more in the first or 8 meV in the second, and that gain is counted. One that runs out of steps may have up to 50 meV left. The size correction (after Kumagai and Oba) uses a static permittivity of 18.6 to 19.2 by axis.", "The remaining notes are on the crystal's structure and ground state.", "In our tests on compounds of Rh, Ir, Pd, Pt or Au with oxygen or a halogen, the gap in r²SCAN was typically 30 to 50% narrower than HSE06's, which may itself be too wide."], "caution": "Some of these results are doubtful; see the notes after them.", "values": {"host_band_gap_eV": 5.04, "stable_charges": [0, -1, -2], "further_charges_may_be_stable": true, "transition_levels": [{"charges": "0/-1", "above_valence_band_eV": null, "below_conduction_band_eV": null}, {"charges": "-1/-2", "above_valence_band_eV": 0.87, "below_conduction_band_eV": 4.17}]}, "structure": {"cell": {"a": 5.589, "b": 5.642, "c": 9.692, "beta": 125.23}, "sites": [["La", "4e", 0.2589, 0.0414, 0.7498], ["Mg", "2a", 0, 0, 0], ["Pt", "2d", 0.5, 0, 0.5], ["O", "4e", 0.1695, 0.0187, 0.2519], ["O", "4e", 0.2567, 0.7087, 0.0443], ["O", "4e", 0.3372, 0.2129, 0.0446]], "relaxed_in": "r²SCAN", "starting_structure": "a calculated one from the Open Quantum Materials Database"}, "ground_state": {"method": "r²SCAN", "program": "our DFT code", "energy_above_hull_meV_per_atom": 0, "magnetic_order": "none"}, "notes_on_the_results": {"notes": ["VASP then ran DD-RSH-CAM on two of the defect's structures and on the perfect cell, with the atoms held. Those are the states that were stable in r²SCAN or might become so, and the hybrid hasn't tested any other charge. The valence-band top is the perfect cell's highest level, moved by r²SCAN's step from its k-point to the true top, and the gap of 5.0 eV is DD-RSH-CAM's by our DFT code. These values leave out spin–orbit coupling, which narrows the ground state's gap by 0.09 eV. DD-RSH-CAM's share of exact exchange falls from 100% at short range to 20% at long range, which is the inverse of the crystal's electronic permittivity, and is half way between at 0.3 Å. Where a band edge is made of d levels whose shell isn't full, DD-RSH-CAM's gap can be far too wide: by 1 to 3 eV in the monoxides from MnO to NiO (Liu et al., 2020, J. Phys.: Condens. Matter 32, 015502). In our tests it is 0.7 eV too wide in TiO₂, whose shell is empty, and in LiCoO₂, whose cobalt has no moment, it is 6.5 eV where HSE06 gives 4.2.", "As the Fermi level rises through the gap, the defect's charge goes from 0 to −1, then −2. (0/−1) isn't settled: at a charge of 0, a further hole may well be held like the one before it, but this method can't show by how much. (−1/−2) lies 0.87 eV above the valence-band top and 4.17 eV below the conduction-band bottom. It isn't known whether the defect can turn positive.", "Counting from the valence-band top, the study from r²SCAN's energies, in HSE06's gap of 3.9 eV, has (0/−1) not settled; (−1/−2) at 0.70 eV. That puts (−1/−2) 3.20 eV below HSE06's conduction-band bottom. That study's energy at a charge of −1 isn't plain r²SCAN's, whose self-interaction tends to spread a carrier. The trapped hole's energy is taken from its orbital, as calculated in the same structure without that carrier.", "At a charge of −2, its 6 nearest O (at first 2.06 Å away) move about 0.1 Å outwards. At a charge of −1, with one unpaired electron and 67% of the atoms' spin on one Pt and one O, its 6 nearest O (at first 2.06 Å away) move about 0.1 Å outwards.", "With self-interaction taken out, the study in r²SCAN traps a hole 0.70 eV from the valence-band top, at a charge of −1. Methods can differ by half an eV or more on such a carrier, even on one structure.", "At a charge of +1 at least one starting structure didn't settle, or rearranged the whole cell, and is left out. At a charge of 0 or above, the vacancy's holes can bond the anions around it in many ways. So further starting structures brought those anions together, or moved one towards the empty site. The most promising new structures, if any, were also relaxed in r²SCAN, and count where it finds them clearly lower. A still lower one isn't ruled out.", "The study in r²SCAN has these doubts, which the hybrid hasn't tested. With the Fermi level at the conduction-band bottom, Pt on Mg's site and a distant vacancy of Pt together cost 1.5 eV less, so there this vacancy may turn into such a pair."]}, "run_times": {"this_property": ["Our DFT code, r²SCAN DFPT permittivity and Born charges with their ground state (20 atoms, 75 k-points, further k-points of its own for the field's response): 23 s on 16 vCPUs (AMD EPYC).", "Our DFT code, RPA@r²SCAN dielectric matrix at one q-point with its ground state (20 atoms, 2 k-points, 1,041 empty bands, 150 eV screening cutoff): 24 s on 16 vCPUs (AMD EPYC).", "Our DFT code, DD-RSH-CAM single point (20 atoms, 32 k-points): 89 s on 16 vCPUs (AMD EPYC).", "Our DFT code, DD-RSH-CAM's screened stand-in single point with band energies (20 atoms, 32 k-points, bands at 1 k-point): 1.8 min on 16 vCPUs (AMD EPYC).", "Our DFT code, r²SCAN single point (20 atoms, 36 k-points): 13 s on 4 vCPUs (AMD EPYC).", "Our DFT code, HSE06 single point with band energies (20 atoms, 32 k-points, bands at 1 k-point): 1.9 min on 16 vCPUs (AMD EPYC).", "Our DFT code, r²SCAN single point with band energies (20 atoms, 72 k-points, bands at 4 k-points): 22 s on 4 vCPUs (AMD EPYC).", "Our DFT code, r²SCAN DFPT Γ-point phonons, permittivity and Born charges with their ground state (20 atoms, 75 k-points, further k-points of its own for the field's response): 63 s on 16 vCPUs (AMD EPYC).", "pydefect, finite-size charge corrections, 28 runs: 2 to 3 s each on 4 vCPUs (Intel Xeon), summing to 64 s.", "Its runs, timed or not, include those on the perfect crystal, and the semilocal search for the defect's structures."]}}